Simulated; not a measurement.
{"formula": "CaZn2GaGe", "space_group": "Imm2", "property": "electric field gradients and quadrupole couplings", "method": {"name": "r²SCAN", "program": "dft", "known_error": "In our tests on 74 crystals, 83 quadrupole couplings of various elements lay typically 10% from the measured ones, and within 25% four times in five, though small ones can be far off."}, "notes": ["The gradients are for atoms at rest. Vzz is the tensor's principal value of largest size. A coupling is the size of eQVzz/h, for the isotope's tabulated quadrupole moment Q (Stone, IAEA, INDC(NDS)-0833, 2021). A site's number counts its element's sites in the structure's order."], "caution": "Some of these results are doubtful; see the notes after them.", "structure": {"cell": {"a": 4.1, "b": 4.186, "c": 10.942}, "sites": [["Ca", "2a", 0, 0, 0], ["Zn", "2a", 0, 0, 0.3839], ["Zn", "2b", 0, 0.5, 0.75], ["Ga", "2b", 0, 0.5, 0.2545], ["Ge", "2a", 0, 0, 0.6076]], "relaxed_in": "r²SCAN", "starting_structure": "a calculated one from the Alexandria database"}, "values": {"sites": {"Ca": {"Vzz_1e21_V_per_m2": 1.09, "asymmetry": 0.13, "isotope": "43Ca", "quadrupole_coupling_size_MHz": 1.07, "highest_NQR_line_MHz": 0.229}, "Zn1": {"Vzz_1e21_V_per_m2": -1.63, "asymmetry": 0.3, "isotope": "67Zn", "quadrupole_coupling_size_MHz": 4.81, "highest_NQR_line_MHz": 1.42}, "Zn2": {"Vzz_1e21_V_per_m2": -3.82, "asymmetry": 0.2, "isotope": "67Zn", "quadrupole_coupling_size_MHz": 11.3, "highest_NQR_line_MHz": 3.36}, "Ga": {"Vzz_1e21_V_per_m2": -4.34, "asymmetry": 0.94, "Vzz_axis": "along c", "isotope": "69Ga", "quadrupole_coupling_size_MHz": 17.9, "highest_NQR_line_MHz": 10.2}, "Ge": {"Vzz_1e21_V_per_m2": 2.72, "asymmetry": 0.15, "isotope": "73Ge", "quadrupole_coupling_size_MHz": 12.9, "highest_NQR_line_MHz": 2.15}}}, "ground_state": {"method": "r²SCAN", "program": "dft", "energy_above_hull_meV_per_atom": 13, "magnetic_order": "none"}, "notes_on_the_results": {"notes": ["By Löwdin's projections, Ga's p orbital along the axis of Vzz holds 0.93 electrons, and the two across it 0.90 each on average. These counts move charge from anions to cations, so they compare only between sites with like neighbours, and to about 0.03 electron. In our tests an imbalance of under 0.2 electron followed the gradient poorly.", "At Ca, Zn1, Zn2 and Ge, a coarser mesh of k-points may change the gradient by up to a quarter, or by 0.04 × 10²¹ V/m² where it is small.", "Where the asymmetry is near 1, Vzz's sign and axis say little."]}, "run_times": {"this_property": ["r²SCAN single point with electric field gradients (5 atoms, 4,000 k-points): 20 s on 16 vCPUs (AMD EPYC).", "r²SCAN single point with electric field gradients (5 atoms, 1,944 k-points): 43 s on 4 vCPUs (AMD EPYC).", "r²SCAN single point (5 atoms, 864 k-points): 31 s on 4 vCPUs (AMD EPYC).", "Together these used 10 vCPU-minutes."]}}